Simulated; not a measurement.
{"step": "MoOBr* → MoBr* + O*", "face": "hexagonal MoSi₂(10-11)", "about": "Part of a network of reactions for the thermal atomic layer deposition of MoSi2 on itself. The slab was cut from the crystal at rev-vdW-DF2's lattice (a = 4.612, c = 6.600 Å), and is 6.8 Å thick, with its lowest 45% of atoms held and Si outermost. In rev-vdW-DF2 it had the lowest surface energy, by only 0.7%, of 24 endings of 6 low-index faces that aren't polar, each in its smallest cell, at chemical potentials midway between those of the film's equilibria with its two neighbouring solids. In rev-vdW-DF2's tests of this slab with Cl, CO and an adatom, a finer k-mesh than the energies' moved an energy of adsorption by up to 0.02 eV (1.5%), a wider cell (where the site was the same) by 0.02 eV (1.3%), and more held layers by 0.03 eV (2.0%), where the percentages are of those energies' mean size. The solid MoSi2 of a cycle's reactions is the usual form, against which this one's static energy is +0.028 eV an atom in rev-vdW-DF2. The film is taken to be this form of the crystal, though it may grow in another, or be amorphous.", "method": "Plane-wave PAW DFT in our DFT code. rev-vdW-DF2 made the structures and vibrations, from starts that learned potentials proposed, and r²SCAN+rVV10, optB88-vdW and RPBE are single points on those structures. optB88-vdW is close kin to rev-vdW-DF2, so their agreement shows little, and RPBE has no dispersion, so it binds large fragments too weakly. A star marks what is adsorbed. Each fragment is alone in its cell on a clean face, where a film that grows is crowded and rough. Energies are electronic, with no zero-point energy unless they say so. The slab is Mo18Si42, with its lowest 27 atoms held, in a cell of 1.07 nm² by 22.5 Å, with a dipole correction. Its k-mesh is 2×2 shifted for structures and 3×3 for energies, which are extrapolated from a Gaussian smearing of 0.2 eV. Each energy had a search for lower electronic states. rev-vdW-DF2's also tested for a magnet, and the other methods have spin only where it found one. Wavenumbers are with the slab held still, so by the reduced mass the stretch of a bond to one of its atoms is too low, by up to about half where that atom is much the lighter. Reactants and products are each at their lowest found, and apart, from runs that aren't among those timed here. Atoms count as bonded within 1.22 times the sum of their covalent radii plus 0.1 Å, and hollows of different stacking aren't told apart.", "search": "The learned potential PET-MAD began 18 scans and 40 guesses with the bonds half made, and refined the lowest, which it also tried at 24 other places. Another learned potential climbed from 32 copies of the lowest tops. DFT tried 3 of the lowest paths, and a lower one may exist. Moves between sites and conformers are taken to be faster than the step. One calculator jumped between all these structures, which is the likely cause of any warning on its trajectory's energy.", "known_errors": ["Against 15 barriers of small molecules on Ru, Rh, Ir and NiAl, derived from measurements (three are those of functionals that match molecular beams, one of them RPBE), the mean absolute error was 0.41 eV (46% of the mean size) in rev-vdW-DF2, 0.50 (55%) in r²SCAN+rVV10, 0.35 (39%) in optB88-vdW and 0.16 (18%) in RPBE. On average rev-vdW-DF2 put the 7 from the gas 0.56 eV (77%) too low, the 5 splittings on the surface 0.29 eV (31%) too low and the 3 recombinations 0.28 eV (22%) too high. In rev-vdW-DF2, 29 differences between them of over 0.2 eV (0.87 on average) were 58% off, and 86% had the right sign. So rev-vdW-DF2 missed our pass mark (0.2 eV and 25%, with differences under 50% off and 85% right in sign). RPBE met it. Trends between faces are barely tested. No measured case had a halogen, a precursor or a large ligand, or was on Mo or a silicide.", "In all 26 whole reactions that were checked against tabulated enthalpies (of metal halides, carbonyls and RuO₄), all four methods put the way from the gaseous precursor to the film too far uphill, by a mean 1.6 to 1.9 eV a molecule (47% to 57% of the mean size). Their spread doesn't show this error, and how it's shared among the steps is unknown.", "A random 162 steps were searched again on PET-MAD alone, about three times as hard and from another seed. In rev-vdW-DF2 its top was over 0.1 eV lower (about 14% of a typical barrier) in 24, and that much higher in 11. Only 10 of the lower ones were converged saddles that lead to the products, and those were at most 0.5 eV lower.", "As a test of the program alone, VASP made r²SCAN+rVV10 single points on the same structures for 1099 steps of smaller fragments without spin. Its barriers differed from our DFT code's by a mean 0.004 eV (0.6% of their mean size), and by at most 0.03."], "outcome": "The top is a saddle that was converged on DFT's forces, with a negative curvature along its mode. DFT relaxations from its two sides gave the structures before and after it. Those could stop at 0.05 eV/Å, so either may be a shelf and no true minimum.", "top_above_the_reactants_eV": {"rev-vdW-DF2": 0.42, "r²SCAN+rVV10": 0.31, "optB88-vdW": 0.42, "RPBE": 0.15, "range": "0.27 eV, 83% of their mean size (0.11 eV without RPBE)"}, "reaction_energy_eV": {"rev-vdW-DF2": 0.04, "r²SCAN+rVV10": -0.18, "optB88-vdW": 0.09, "RPBE": -0.38, "range": "0.47 eV, 272% of their mean size (0.27 eV without RPBE)", "signs": "differ"}, "rates": {"about": "By transition-state theory, at kT/h over the highest in free energy of the top and the two sides, with no tunnelling, diffusion or count of equivalent paths. Where two fragments meet, a constant is per site, and is to be multiplied by both coverages. The adsorbate's atoms vibrate harmonically on a rigid slab, with imaginary modes and those under 50 cm⁻¹ raised to that, which understates the entropy of what is loosely bound.", "°C": [200, 300, 400], "forward": {"rev-vdW-DF2_zero_point_change_to_the_top_eV": -0.02, "rev-vdW-DF2_prefactor_over_the_top_at_300_°C_per_s": "8.6e+12", "log10_rate_constant_per_s": {"rev-vdW-DF2": [8.7, 9.4, 10.0], "r²SCAN+rVV10": [9.8, 10.4, 10.8], "optB88-vdW": [8.6, 9.4, 9.9], "RPBE": [11.6, 11.8, 12.0], "range": [3.0, 2.4, 2.1], "range_without_RPBE": [1.2, 1.0, 0.9]}}, "backward": {"rev-vdW-DF2_zero_point_change_to_the_top_eV": -0.02, "rev-vdW-DF2_prefactor_over_the_top_at_300_°C_per_s": "5.6e+12", "log10_rate_constant_per_s": {"rev-vdW-DF2": [9.0, 9.7, 10.1], "r²SCAN+rVV10": [7.7, 8.6, 9.3], "optB88-vdW": [9.4, 10.0, 10.5], "RPBE": [7.4, 8.4, 9.0], "range": [2.0, 1.6, 1.5], "range_without_RPBE": [1.7, 1.4, 1.2]}}}, "in_rev-vdW-DF2": {"apart": {"MoOBr*": "Mo to 2 Mo and 3 Si; Br to 1 Si; O to 1 Mo and 1 Si", "MoBr*": "Mo to 2 Mo and 3 Si", "O*": "O to 2 Si"}, "along_the_path": {"before": {"eV_against_the_top_on_the_structures_mesh": -0.3, "parting_Mo1–O3_Å": 2.17, "bonded": "Mo to 2 Mo and 3 Si; O to 1 Mo and 1 Si"}, "top": {"eV_against_the_top_on_the_structures_mesh": 0.0, "parting_Mo1–O3_Å": 2.73, "bonded": "Mo to 2 Mo and 3 Si; O to 1 Mo and 2 Si"}, "after": {"eV_against_the_top_on_the_structures_mesh": -0.12, "parting_Mo1–O3_Å": 3.14, "bonded": "Mo to 2 Mo and 3 Si; O to 1 Mo and 2 Si"}}, "at_the_top": {"bonds_to_the_slab_Å": {"Mo1–Si(s)": [2.31, 2.38, 2.42], "Mo1–Mo(s)": [2.69, 3.39], "O3–Si(s)": [1.71, 2.22], "O3–Mo(s)": [2.17]}, "own_bonds_Å": {"Mo1–Br2": 2.43}, "bader_charge_e": -1.45, "bader_charges_e": {"Mo1": 0.41, "Br2": -0.46, "O3": -1.4}, "work_function_eV": {"clean": 5.07, "with_it": 5.3}, "d_band_centre_of_the_bonded_atoms_when_clean_eV": -0.2, "largest_move_of_a_slab_atom_Å": 0.45, "wavenumbers_cm-1": "130i 28 47 139 182 226 317 398 527", "structure_Å": "Mo1 0.00 0.00 0.80; Br2 0.35 0.39 3.17; O3 2.71 0.27 0.55; Mo(s) -1.13 -0.89 -2.27; Mo(s) 1.71 -0.47 -1.23; Si(s) -0.14 1.37 -1.19; Si(s) -2.27 0.09 0.07; Si(s) -0.48 -2.13 0.06; Si(s) 4.13 -1.01 -0.57; Si(s) 2.95 1.92 0.16"}}, "run_times": ["a search for a fragment's poses with the learned potential PET-MAD (63 atoms): 453 s on 16 vCPUs (AMD EPYC).", "a search for a step's saddles with the learned potential PET-MAD (63 atoms): 557 s on 16 vCPUs (AMD EPYC).", "rev-vdW-DF2 search for a saddle and its ends in our DFT code, with the learned potential PET-MAD choosing the steps, 2 runs (63 atoms): 350 to 962 s each on 16 vCPUs (AMD EPYC, Intel Xeon).", "rev-vdW-DF2 relaxation of a slab in our DFT code (60 atoms): 35 s on 16 vCPUs (Intel Xeon).", "rev-vdW-DF2 single point on a slab in our DFT code, with a search for lower electronic states, 3 runs (60 to 63 atoms): 17 to 202 s each on 16 vCPUs (AMD EPYC).", "r²SCAN+rVV10 single point on a slab in our DFT code, with a search for lower electronic states, 2 runs (60 to 63 atoms): 61 to 131 s each on 16 vCPUs (AMD EPYC).", "optB88-vdW single point on a slab in our DFT code, with a search for lower electronic states, 2 runs (60 to 63 atoms): 49 to 101 s each on 16 vCPUs (Intel Xeon).", "RPBE single point on a slab in our DFT code, with a search for lower electronic states, 2 runs (60 to 63 atoms): 34 to 52 s each on 16 vCPUs (Intel Xeon).", "searches for saddles and their ends with a learned potential, and not DFT (63 atoms): 14 s on one shared H100.", "rev-vdW-DF2 force constants of an adsorbate by finite differences in our DFT code (63 atoms): 248 s on 16 vCPUs (AMD EPYC)."]}